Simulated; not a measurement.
{"formula": "Ru2GaGe", "space_group": "P4/mmm", "property": "plasma frequency and Fermi velocity", "method": {"name": "r²SCAN", "program": "The DFT code and BoltzTraP2 26.3.1", "known_error": "In our tests on 28 metals, its plasma frequencies missed the measured ones by 13% in the median and were mostly too high, most of all in the magnets Fe and FeSn, at 1.7 and 2.6 times the measured."}, "notes": ["BoltzTraP2 interpolated the bands from 2238 irreducible k-points. The sums over the Fermi surface are at 300 K, without spin–orbit coupling. The plasma frequency is Drude's, unscreened. All electrons are taken to have one mean free path λ, which isn't calculated. Correlations that make electrons heavier are left out."], "caution": "The crystal's structure or ground state is in some doubt; see the notes after the results.", "values": {"plasma_frequency_eV": 6.65, "rms_fermi_velocity_1e5_m_per_s": 6.76, "resistivity_times_mean_free_path_1e-16_ohm_m2": 9.27, "lowest_plasma_frequency_eV": 6.65, "highest_plasma_frequency_eV": 6.66, "resistivity_times_mean_free_path_along_best_axis_1e-16_ohm_m2": 8.96, "resistivity_times_mean_free_path_along_worst_axis_1e-16_ohm_m2": 9.43}, "structure": {"cell": {"a": 4.242, "c": 2.999}, "sites": [["Ru", "2e", 0, 0.5, 0.5], ["Ga", "1a", 0, 0, 0], ["Ge", "1c", 0.5, 0.5, 0]], "relaxed_in": "r²SCAN", "starting_structure": "a calculated one from the Open Quantum Materials Database"}, "ground_state": {"method": "r²SCAN", "program": "dft", "energy_above_hull_meV_per_atom": 8, "magnetic_order": "none"}, "notes_on_the_results": {"notes": ["The plasma frequency is 6.65 eV in the ab plane and 6.66 along c, with a root mean square of 6.65. On their own k-mesh, these sums have 0.50 states per eV and atom at the Fermi level.", "The resistivity times λ is 9.43 × 10⁻¹⁶ Ω m² in the ab plane and 8.96 along c, with a harmonic mean of 9.27.", "The remaining notes are on the crystal's structure and ground state.", "Another structure of this formula, one from the Materials Project in space group Fm-3m, lies 7 meV per atom below the crystal."]}, "run_times": {"this_property": ["r²SCAN single point with band energies, 6 runs (4 atoms, 784 k-points): from 7 s (bands at 135 k-points) to 13 s (bands at 320 k-points) on 4 vCPUs, summing to 55 s.", "r²SCAN single point with band energies (4 atoms, 784 k-points, bands at 2,238 k-points): 11 s on 16 vCPUs (AMD EPYC).", "BoltzTraP2, band interpolation and Boltzmann transport, 4 runs (4 atoms, 4 bands): from 9 s (135 irreducible k-points) to 42 s (2,238 irreducible k-points) on 4 vCPUs (Intel Xeon), summing to 74 s.", "Together these used 12 vCPU-minutes."]}}